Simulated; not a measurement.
{"formula": "AgIn4Ga", "space_group": "I4/mcm", "property": "optical response and colour of a metal", "method": {"name": "r²SCAN", "program": "dft", "known_error": "In our tests on 21 metals, its reflectance near 633 nm missed the measured one by 4 percentage points in the median, but by 19 to 28 in copper, TiN and AuAl₂, and in an earlier test by 38 in VN."}, "notes": ["The spectrum is that of independent particles, without local fields or spin–orbit coupling. The free electrons' damping isn't calculated, but taken as 0.1 eV. The transitions between bands are smeared by 0.1 eV, and their lifetimes, which would smooth peaks and dips, are left out.", "A reflectance is a flat surface's at normal incidence, and the colour is that of its mirror reflection in daylight. They and ε are means over polarisations. The film is free-standing and has that mean ε, and the sunlight is AM1.5G. The sphere is far smaller than the wavelength, and a value for a range is a mean over photon energy.", "The lowest plasmon is taken as the first energy at which ε₁ rises through zero with an ε₂ under 2, or under 5 if that zero is sharp. The strongest peak of energy loss can lie far higher. Over 8 eV ε₁ often grazes zero, so the plasmon can be many eV wide, and another zero could have counted. Its energy hasn't been tested against measurement."], "values": {"unscreened_plasma_energy_of_free_electrons_eV": 6.37, "least_unscreened_plasma_energy_over_polarisations_eV": 6.11, "polarisation_of_plasmon_and_onset": "along c", "lowest_plasmon_eV": 11.3, "interband_onset_eV": null, "reflectance_percent": {"450 nm": 86, "550 nm": 85, "633 nm": 84, "650 nm": 85}, "permittivity_at_633_nm": {"ε1": -37, "ε2": 24}, "interband_ε2": {"0.5 eV": 150, "0.75 eV": 103, "1 eV": 89, "1.25 eV": 71, "1.5 eV": 47, "2 eV": 22, "3 eV": 6.5, "5 eV": 1.5}, "plasmonic_quality_−ε1/ε2_at_633_nm": 1.5, "colour_CIELAB": {"L*": 94, "a*": 0, "b*": 0, "C*": 1}, "sunlight_absorbed_by_an_opaque_piece_percent": 15, "daylight_through_a_10_nm_film_percent": 13, "width_of_hyperbolic_range_eV": 0.0, "absorption_of_a_small_sphere_in_water_um2_per_um3": {"400 to 700 nm": 5.2, "700 to 1350 nm": 1.4}, "mean_interband_ε2_from_800_to_2500_nm": 87}, "structure": {"cell": {"a": 6.888, "c": 11.884}, "sites": [["Ag", "4c", 0, 0, 0], ["In", "16l", 0.1556, 0.6556, 0.1312], ["Ga", "4a", 0, 0, 0.25]], "relaxed_in": "r²SCAN", "starting_structure": "a calculated one from the Alexandria database"}, "ground_state": {"method": "r²SCAN", "program": "dft", "energy_above_hull_meV_per_atom": 59, "magnetic_order": "none"}, "notes_on_the_results": {"notes": ["The free electrons' plasma energy is 6.37 eV (6.1 across c and 6.8 along c). The plasmon is given for light polarised along c, where the crystal conducts best. With the transitions between bands, the lowest plasmon lies at 11.30 eV, where that polarisation's ε₁ rises through zero and ε₂, with the free electrons' part, is 0.34.", "For light polarised along c, the ε₂ of the transitions between bands is already over 1 at 0.3 eV, the lowest energy that is looked at, so no onset is given. A clear window, in which it stays under 1 just above the plasmon, is looked for only where the plasmon lies under 5 eV.", "The absorption of a small sphere of it in water has no strong, clear peak between 0.5 and 5 eV, but rises to 144 μm² per μm³ by 5 eV. The sphere's plasmon needs ε₁ near −3.5 and a small ε₂."]}, "run_times": {"this_property": ["r²SCAN single point with independent-particle optics (12 atoms, 245 k-points, 166 bands, k·p interpolation between the k-points): 2.4 min on 4 vCPUs (Intel Xeon)."]}}